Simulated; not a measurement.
{"formula": "BaPd2SnSb", "space_group": "P2_1/m", "property": "orbital make-up of the electronic states", "method": {"name": "r²SCAN, with Löwdin's projections of the states", "program": "our DFT code", "known_error": "In our tests on 61 crystals, our DFT code and VASP agreed within 0.05 eV on a centre and 1 point on a share nine times in ten, but another choice of orbitals often changes a share by 10 to 60% of itself, and typically moves a centre by 0.1 eV, or by 0.3 for an early metal's d and 0.7 for a metal's p."}, "notes": ["Our DFT code projects the states on free atoms' orbitals, made orthogonal by Löwdin's method, and our own script averages over energy, so counts and shares are approximate.", "A shell's centre is the mean energy of the middle 80% of its filled states, over all its element's atoms, and its marks are the means around their 10% and 90% points. Its count includes its share of the bonds, so a formally empty shell has one too.", "Energies are from the Fermi level, and states are counted down to −12 eV, or −17 for Ba 5p, Sn 5s, Sn 5p, Sb 5s and Sb 5p. A shell may have gaps between its marks, so its centre is a mean and needn't be a level. Weight in a distant band can pull a mark far out, and the centre too.", "Densities of states are of both spins, and are converged to about 5%, except beside narrow peaks and in dips. Those at the Fermi level are averaged over about 0.1 eV, so beside a steep edge they take in its tail.", "The rest of the states lies in shells that aren't named, such as most elements' outer s, or in no orbital, as between the atoms. Most metals' empty p shells aren't projected on, so their neighbours' counts and shares take in part of that weight.", "The empty d shell of Ba is projected on for the shares, and not for the counts.", "The d shell of Ba is wide enough to take in part of the neighbours' states, so its weight at the Fermi level can be too high.", "These states are calculated without spin–orbit coupling, which would split Ba 5p, Sb 5p and Sn 5p."], "values": {"filled_shells": {"Ba 5p": {"electrons_per_atom": 6.0, "centre_eV": -13.37, "lower_mark_eV": -13.5, "upper_mark_eV": -12.5}, "Pd 4d": {"electrons_per_atom": 9.4, "centre_eV": -3.11, "lower_mark_eV": -4.3, "upper_mark_eV": -1.7}, "Sn 5s": {"electrons_per_atom": 1.5, "centre_eV": -7.28, "lower_mark_eV": -9.2, "upper_mark_eV": -2.0}, "Sn 5p": {"electrons_per_atom": 2.9, "centre_eV": -2.64, "lower_mark_eV": null, "upper_mark_eV": -0.4}, "Sb 5s": {"electrons_per_atom": 1.7, "centre_eV": -9.58, "lower_mark_eV": -10.3, "upper_mark_eV": -4.8}, "Sb 5p": {"electrons_per_atom": 3.8, "centre_eV": -2.96, "lower_mark_eV": -4.8, "upper_mark_eV": -0.4}}, "states_at_the_fermi_level_per_eV_per_atom": 0.51, "mean_states_per_eV_per_atom_in_ranges_from_the_fermi_level": {"−1.5 to 0 eV": 0.6, "−0.3 to 0 eV": 0.5, "0 to 0.3 eV": 0.47, "0 to 1.5 eV": 0.38}, "shares_at_the_fermi_level_percent": {"Sb 5p": 26, "Pd 4d": 25, "Ba 5d": 20, "Sn 5p": 19, "Sn 5s": 3, "Sb 5s": 1, "the rest": 7}, "states_at_the_fermi_level_per_eV_per_atom_of_its_element": {"Ba 5d": 0.5, "Pd 4d": 0.32, "Sn 5s": 0.073, "Sn 5p": 0.47, "Sb 5s": 0.031, "Sb 5p": 0.67}}, "structure": {"cell": {"a": 4.73, "b": 4.713, "c": 10.936, "beta": 90.69}, "sites": [["Ba", "2e", 0.2449, 0.25, 0.243], ["Pd", "2e", 0.2538, 0.25, 0.6275], ["Pd", "2e", 0.7823, 0.25, 0.0008], ["Sn", "2e", 0.7507, 0.25, 0.5001], ["Sb", "2e", 0.2695, 0.25, 0.8777]], "relaxed_in": "r²SCAN", "starting_structure": "a calculated one from the Open Quantum Materials Database"}, "ground_state": {"method": "r²SCAN", "program": "our DFT code", "energy_above_hull_meV_per_atom": 0, "magnetic_order": "none"}, "notes_on_the_results": {"notes": ["Part of Sn 5p lies far down, among the s bands, which pull its lower mark down to −6.4 eV, so that isn't given as a value.", "Within 1.5 eV of the Fermi level the density of states, per eV and atom and averaged over about 0.1 eV, is highest (0.70) at −0.90 eV. Within 1.5 eV of the Fermi level it is lowest (0.19) at the upper end of that range."]}, "run_times": {"this_property": ["Our DFT code, r²SCAN single point with density of states, 2 runs (10 atoms, 256 k-points, 1,176-point k-mesh for the density of states): 50 to 51 s each on 16 vCPUs (AMD EPYC).", "Of these, the runs added for the analysis of the shells (methods run: r²SCAN) used 13 vCPU-minutes.", "Of these, the runs added for the analysis of the Fermi level (methods run: r²SCAN) used 14 vCPU-minutes.", "A calculation may also rest on runs that weren't added for it."]}}